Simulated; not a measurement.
{"material": "amorphous Ti₀.₈Ga₀.₂O₁.₆₃N₀.₁₈ on 4H-SiC", "family": "amorphous insulators on GaN and silicon carbide", "design": {"channel": "4H-SiC", "host": "Ti", "guest": "Ga", "share": 0.2, "nitrogen": 0.1}, "what": "one periodic stack of amorphous Ti₀.₈Ga₀.₂O₁.₆₃N₀.₁₈ and 4H-SiC(0001), with two interfaces", "formula": "Ga7Ti28C120H24N7O68Si120", "method": "Quenched from the melt with the learned potential PET-MAD, and partly relaxed in r²SCAN with the channel's inner planes held. The barriers use this stack's line-up, HSE06 edges for the channel, and dielectric-dependent PBE0 edges for the vibrating glass. The channel is two mirrored halves, whose backs are capped with hydrogen and face each other across a gap.", "check_against_measurements": {"summary": "Barriers for holes were compared with 18 photoemission values from three groups, mostly of simple oxides on GaN. A change of insulator within one group's values was 0.63 eV off, against 1.03 eV for predicting no change, but among the metal oxides alone it was hardly better than predicting no change. Barriers for electrons failed the same check (1.6 eV off, no better than no change), and oxynitrides, the interface's own dipole and the other properties are unchecked.", "properties": {"barrier for holes": {"bar": "missed, with an error in a change of 0.63 eV, where 0.5 was allowed and predicting no change gives 1.03", "least_change_taken_as_resolved": "0.65 eV"}}, "failed": {"barrier for electrons": "an error in a change of 1.63 eV, against a bar of 0.50 and 1.60 for predicting no change"}}, "known_limit": "Against 12 measured cases on GaN and SiC, ten of this method's conduction edges were within about 0.8 eV, as often high as low. MgO's was about 3 eV too low, and that of an oxide of Al and Ti 1.5 eV too high. So a change in the barrier for electrons between insulators was no better than predicting none.", "caveats": ["By our own rule, a cell is partly crystallised if its cations' strongest Bragg peak is over half a perfect crystal's. Glassy ones have 0.15 to 0.4 of it, and some lie between.", "The hybrid's gaps of these glasses can miss those of real films by about 2 eV either way. Silica's is 9.9 eV against a measured 8.9 (Afanas'ev and Stesmans, 2000), and MgO's barriers on GaN are 2.3 eV for holes and 0.1 for electrons, against a measured 1.2 and 2.8 (Supardan and colleagues, 2019)."], "quench_ps": 13.8, "partly_crystallised": false, "strongest_bragg_peak_of_the_cations": 0.31, "barriers_ev": {"electrons": -0.691, "holes": 1.854}, "r2scan_gap_at_one_k_point_ev": 1.44, "largest_force_left_ev_angstrom": 0.118, "structure_from_learned_potential": {"lattice_angstrom": [[9.228, 5.328, 0.0], [-9.228, 5.328, 0.0], [0.0, 0.0, 43.16]], "sites_fractional": [["Si", 0.999, 0.5068, 0.6338], ["Si", 0.1648, 0.838, 0.6363], ["Si", 0.0011, 0.0079, 0.6368], ["Si", 0.1649, 0.3386, 0.6356], ["Si", 0.334, 0.6714, 0.6339], ["Si", 0.3311, 0.1679, 0.6354], ["Si", 0.4998, 0.5028, 0.6351], ["Si", 0.663, 0.8356, 0.6357], ["Si", 0.5031, 0.0049, 0.6344], ["Si", 0.6647, 0.3391, 0.6349], ["Si", 0.8318, 0.6695, 0.6363], ["Si", 0.8338, 0.1716, 0.6342], ["C", 0.1669, 0.6728, 0.6202], ["C", 0.333, 0.0017, 0.6212], ["C", 0.166, 0.1717, 0.621], ["C", 0.3327, 0.502, 0.6206], ["C", 0.5002, 0.8371, 0.6197], ["C", 0.4968, 0.3348, 0.6205], ["C", 0.6666, 0.6704, 0.621], ["C", 0.8324, 0.002, 0.6213], ["C", 0.668, 0.1732, 0.6203], ["C", 0.832, 0.5045, 0.6202], ["C", 0.9982, 0.8383, 0.6219], ["C", 0.9997, 0.3386, 0.6202], ["Si", 0.1668, 0.6682, 0.5767], ["Si", 0.333, 0.9998, 0.577], ["Si", 0.1664, 0.1676, 0.577], ["Si", 0.3331, 0.4998, 0.5768], ["Si", 0.5001, 0.8339, 0.5764], ["Si", 0.4991, 0.3334, 0.5768], ["Si", 0.6669, 0.6675, 0.5771], ["Si", 0.8332, 0.9998, 0.5771], ["Si", 0.667, 0.168, 0.5766], ["Si", 0.833, 0.5008, 0.5766], ["Si", 0.9994, 0.8343, 0.5774], ["Si", 0.0, 0.3342, 0.5766], ["C", 0.1667, 0.5, 0.5621], ["C", 0.3333, 0.8333, 0.5621], ["C", 0.1667, 1.0, 0.5621], ["C", 0.3333, 0.3333, 0.5621], ["C", 0.5, 0.6667, 0.5621], ["C", 0.5, 0.1667, 0.5621], ["C", 0.6667, 0.5, 0.5621], ["C", 0.8333, 0.8333, 0.5621], ["C", 0.6667, 1.0, 0.5621], ["C", 0.8333, 0.3333, 0.5621], ["C", 0.0, 0.6667, 0.5621], ["C", 0.0, 0.1667, 0.5621], ["Si", 0.1667, 0.5, 0.5183], ["Si", 0.3333, 0.8333, 0.5183], ["Si", 0.1667, 1.0, 0.5183], ["Si", 0.3333, 0.3333, 0.5183], ["Si", 0.5, 0.6667, 0.5183], ["Si", 0.5, 0.1667, 0.5183], ["Si", 0.6667, 0.5, 0.5183], ["Si", 0.8333, 0.8333, 0.5183], ["Si", 0.6667, 1.0, 0.5183], ["Si", 0.8333, 0.3333, 0.5183], ["Si", 0.0, 0.6667, 0.5183], ["Si", 0.0, 0.1667, 0.5183], ["C", 0.1667, 0.6667, 0.5037], ["C", 0.3333, 0.0, 0.5037], ["C", 0.1667, 0.1667, 0.5037], ["C", 0.3333, 0.5, 0.5037], ["C", 0.5, 0.8333, 0.5037], ["C", 0.5, 0.3333, 0.5037], ["C", 0.6667, 0.6667, 0.5037], ["C", 0.8333, 0.0, 0.5037], ["C", 0.6667, 0.1667, 0.5037], ["C", 0.8333, 0.5, 0.5037], ["C", 0.0, 0.8333, 0.5037], ["C", 0.0, 0.3333, 0.5037], ["Si", 0.1667, 0.6667, 0.4599], ["Si", 0.3333, 0.0, 0.4599], ["Si", 0.1667, 0.1667, 0.4599], ["Si", 0.3333, 0.5, 0.4599], ["Si", 0.5, 0.8333, 0.4599], ["Si", 0.5, 0.3333, 0.4599], ["Si", 0.6667, 0.6667, 0.4599], ["Si", 0.8333, 0.0, 0.4599], ["Si", 0.6667, 0.1667, 0.4599], ["Si", 0.8333, 0.5, 0.4599], ["Si", 0.0, 0.8333, 0.4599], ["Si", 0.0, 0.3333, 0.4599], ["C", 1.0, 0.5, 0.4455], ["C", 0.1667, 0.8333, 0.4455], ["C", 0.0, 0.0, 0.4455], ["C", 0.1667, 0.3333, 0.4455], ["C", 0.3333, 0.6667, 0.4455], ["C", 0.3333, 0.1667, 0.4455], ["C", 0.5, 0.5, 0.4455], ["C", 0.6667, 0.8333, 0.4455], ["C", 0.5, 1.0, 0.4455], ["C", 0.6667, 0.3333, 0.4455], ["C", 0.8333, 0.6667, 0.4455], ["C", 0.8333, 0.1667, 0.4455], ["Si", 1.0, 0.5, 0.4016], ["Si", 0.1667, 0.8333, 0.4016], ["Si", 0.0, 0.0, 0.4016], ["Si", 0.1667, 0.3333, 0.4016], ["Si", 0.3333, 0.6667, 0.4016], ["Si", 0.3333, 0.1667, 0.4016], ["Si", 0.5, 0.5, 0.4016], ["Si", 0.6667, 0.8333, 0.4016], ["Si", 0.5, 1.0, 0.4016], ["Si", 0.6667, 0.3333, 0.4016], ["Si", 0.8333, 0.6667, 0.4016], ["Si", 0.8333, 0.1667, 0.4016], ["C", 0.1667, 0.6667, 0.387], ["C", 0.3333, 0.0, 0.387], ["C", 0.1667, 0.1667, 0.387], ["C", 0.3333, 0.5, 0.387], ["C", 0.5, 0.8333, 0.387], ["C", 0.5, 0.3333, 0.387], ["C", 0.6667, 0.6667, 0.387], ["C", 0.8333, 0.0, 0.387], ["C", 0.6667, 0.1667, 0.387], ["C", 0.8333, 0.5, 0.387], ["C", 0.0, 0.8333, 0.387], ["C", 0.0, 0.3333, 0.387], ["H", 0.1667, 0.6667, 0.3622], ["H", 0.3333, 0.0, 0.3622], ["H", 0.1667, 0.1667, 0.3622], ["H", 0.3333, 0.5, 0.3622], ["H", 0.5, 0.8333, 0.3622], ["H", 0.5, 0.3333, 0.3622], ["H", 0.6667, 0.6667, 0.3622], ["H", 0.8333, 0.0, 0.3622], ["H", 0.6667, 0.1667, 0.3622], ["H", 0.8333, 0.5, 0.3622], ["H", 0.0, 0.8333, 0.3622], ["H", 0.0, 0.3333, 0.3622], ["Si", 0.002, 0.5023, 0.9992], ["Si", 0.1648, 0.8348, 0.0004], ["Si", 0.9959, 0.0, 0.9996], ["Si", 0.1672, 0.3327, 0.001], ["Si", 0.3302, 0.6656, 0.999], ["Si", 0.3302, 0.1622, 0.9999], ["Si", 0.5006, 0.5009, 0.9986], ["Si", 0.6676, 0.8341, 0.9985], ["Si", 0.4987, 0.0012, 0.9982], ["Si", 0.6701, 0.3315, 0.9986], ["Si", 0.8329, 0.6689, 0.0002], ["Si", 0.835, 0.1687, 0.9988], ["C", 0.1658, 0.6678, 0.0143], ["C", 0.3333, 0.9992, 0.0151], ["C", 0.1656, 0.1656, 0.0144], ["C", 0.3343, 0.5002, 0.0142], ["C", 0.4991, 0.8334, 0.0124], ["C", 0.5009, 0.3324, 0.0126], ["C", 0.6649, 0.6664, 0.0143], ["C", 0.8315, 0.0016, 0.0142], ["C", 0.6677, 0.166, 0.014], ["C", 0.8336, 0.5003, 0.0134], ["C", 0.9983, 0.8347, 0.0151], ["C", 0.0008, 0.3347, 0.0145], ["Si", 0.1665, 0.6669, 0.0581], ["Si", 0.3335, 0.9998, 0.0583], ["Si", 0.1664, 0.1661, 0.0582], ["Si", 0.3338, 0.5002, 0.0581], ["Si", 0.4999, 0.8336, 0.0573], ["Si", 0.5004, 0.3332, 0.0575], ["Si", 0.6661, 0.6667, 0.058], ["Si", 0.8328, 0.0003, 0.0579], ["Si", 0.6669, 0.1663, 0.0578], ["Si", 0.8333, 0.4998, 0.0578], ["Si", 0.9996, 0.8337, 0.0584], ["Si", 0.9999, 0.3335, 0.0582], ["C", 0.1667, 0.5, 0.0728], ["C", 0.3333, 0.8333, 0.0728], ["C", 0.1667, 1.0, 0.0728], ["C", 0.3333, 0.3333, 0.0728], ["C", 0.5, 0.6667, 0.0728], ["C", 0.5, 0.1667, 0.0728], ["C", 0.6667, 0.5, 0.0728], ["C", 0.8333, 0.8333, 0.0728], ["C", 0.6667, 1.0, 0.0728], ["C", 0.8333, 0.3333, 0.0728], ["C", 0.0, 0.6667, 0.0728], ["C", 0.0, 0.1667, 0.0728], ["Si", 0.1667, 0.5, 0.1167], ["Si", 0.3333, 0.8333, 0.1167], ["Si", 0.1667, 1.0, 0.1167], ["Si", 0.3333, 0.3333, 0.1167], ["Si", 0.5, 0.6667, 0.1167], ["Si", 0.5, 0.1667, 0.1167], ["Si", 0.6667, 0.5, 0.1167], ["Si", 0.8333, 0.8333, 0.1167], ["Si", 0.6667, 1.0, 0.1167], ["Si", 0.8333, 0.3333, 0.1167], ["Si", 0.0, 0.6667, 0.1167], ["Si", 0.0, 0.1667, 0.1167], ["C", 0.1667, 0.6667, 0.1313], ["C", 0.3333, 0.0, 0.1313], ["C", 0.1667, 0.1667, 0.1313], ["C", 0.3333, 0.5, 0.1313], ["C", 0.5, 0.8333, 0.1313], ["C", 0.5, 0.3333, 0.1313], ["C", 0.6667, 0.6667, 0.1313], ["C", 0.8333, 0.0, 0.1313], ["C", 0.6667, 0.1667, 0.1313], ["C", 0.8333, 0.5, 0.1313], ["C", 0.0, 0.8333, 0.1313], ["C", 0.0, 0.3333, 0.1313], ["Si", 0.1667, 0.6667, 0.175], ["Si", 0.3333, 0.0, 0.175], ["Si", 0.1667, 0.1667, 0.175], ["Si", 0.3333, 0.5, 0.175], ["Si", 0.5, 0.8333, 0.175], ["Si", 0.5, 0.3333, 0.175], ["Si", 0.6667, 0.6667, 0.175], ["Si", 0.8333, 0.0, 0.175], ["Si", 0.6667, 0.1667, 0.175], ["Si", 0.8333, 0.5, 0.175], ["Si", 0.0, 0.8333, 0.175], ["Si", 0.0, 0.3333, 0.175], ["C", 1.0, 0.5, 0.1895], ["C", 0.1667, 0.8333, 0.1895], ["C", 0.0, 0.0, 0.1895], ["C", 0.1667, 0.3333, 0.1895], ["C", 0.3333, 0.6667, 0.1895], ["C", 0.3333, 0.1667, 0.1895], ["C", 0.5, 0.5, 0.1895], ["C", 0.6667, 0.8333, 0.1895], ["C", 0.5, 1.0, 0.1895], ["C", 0.6667, 0.3333, 0.1895], ["C", 0.8333, 0.6667, 0.1895], ["C", 0.8333, 0.1667, 0.1895], ["Si", 1.0, 0.5, 0.2334], ["Si", 0.1667, 0.8333, 0.2334], ["Si", 0.0, 0.0, 0.2334], ["Si", 0.1667, 0.3333, 0.2334], ["Si", 0.3333, 0.6667, 0.2334], ["Si", 0.3333, 0.1667, 0.2334], ["Si", 0.5, 0.5, 0.2334], ["Si", 0.6667, 0.8333, 0.2334], ["Si", 0.5, 1.0, 0.2334], ["Si", 0.6667, 0.3333, 0.2334], ["Si", 0.8333, 0.6667, 0.2334], ["Si", 0.8333, 0.1667, 0.2334], ["C", 0.1667, 0.6667, 0.248], ["C", 0.3333, 0.0, 0.248], ["C", 0.1667, 0.1667, 0.248], ["C", 0.3333, 0.5, 0.248], ["C", 0.5, 0.8333, 0.248], ["C", 0.5, 0.3333, 0.248], ["C", 0.6667, 0.6667, 0.248], ["C", 0.8333, 0.0, 0.248], ["C", 0.6667, 0.1667, 0.248], ["C", 0.8333, 0.5, 0.248], ["C", 0.0, 0.8333, 0.248], ["C", 0.0, 0.3333, 0.248], ["H", 0.1667, 0.6667, 0.2728], ["H", 0.3333, 0.0, 0.2728], ["H", 0.1667, 0.1667, 0.2728], ["H", 0.3333, 0.5, 0.2728], ["H", 0.5, 0.8333, 0.2728], ["H", 0.5, 0.3333, 0.2728], ["H", 0.6667, 0.6667, 0.2728], ["H", 0.8333, 0.0, 0.2728], ["H", 0.6667, 0.1667, 0.2728], ["H", 0.8333, 0.5, 0.2728], ["H", 0.0, 0.8333, 0.2728], ["H", 0.0, 0.3333, 0.2728], ["Ti", 0.9984, 0.8427, 0.7716], ["O", 0.8302, 0.6574, 0.6746], ["O", 0.4947, 0.3106, 0.9163], ["O", 0.1483, 0.8426, 0.6746], ["O", 0.156, 0.9991, 0.7915], ["Ti", 0.6685, 0.0406, 0.6999], ["Ti", 0.8204, 0.8101, 0.9371], ["N", 0.8382, 0.3669, 0.7874], ["O", 0.3619, 0.2224, 0.8582], ["O", 0.1474, 0.1529, 0.9113], ["O", 0.6775, 0.3178, 0.9602], ["O", 0.9832, 0.8574, 0.9113], ["Ti", 0.2418, 0.5755, 0.8608], ["O", 0.5629, 0.6365, 0.8367], ["O", 0.4613, 0.9923, 0.8327], ["O", 0.3673, 0.0159, 0.7226], ["Ti", 0.9966, 0.6811, 0.704], ["O", 0.6631, 0.9507, 0.8404], ["O", 0.2701, 0.996, 0.9053], ["O", 0.5991, 0.6276, 0.7239], ["O", 0.1461, 0.5323, 0.782], ["O", 0.3514, 0.8549, 0.773], ["O", 0.657, 0.3571, 0.6724], ["O", 0.3076, 0.6444, 0.9617], ["O", 0.5607, 0.457, 0.8704], ["Ti", 0.1708, 0.5317, 0.6959], ["O", 0.8318, 0.5122, 0.723], ["O", 0.8279, 0.8504, 0.8554], ["O", 0.8515, 0.1851, 0.9603], ["O", 0.5309, 0.0186, 0.6716], ["O", 0.5747, 0.7638, 0.7808], ["Ti", 0.36, 0.9352, 0.8772], ["Ti", 0.1869, 0.0867, 0.8753], ["Ti", 0.224, 0.0264, 0.7056], ["O", 0.9172, 0.001, 0.7876], ["Ti", 0.6656, 0.1178, 0.8204], ["O", 0.5355, 0.3567, 0.7308], ["Ti", 0.5056, 0.4928, 0.9182], ["O", 0.3705, 0.4413, 0.7663], ["O", 0.5315, 0.0997, 0.8933], ["Ga", 0.7301, 0.4338, 0.811], ["N", 0.3357, 0.663, 0.6733], ["Ga", 0.5302, 0.7799, 0.8213], ["O", 0.4594, 0.1455, 0.7786], ["O", 0.3221, 0.1449, 0.9619], ["Ga", 0.8611, 0.3555, 0.9355], ["O", 0.6855, 0.8338, 0.961], ["O", 0.3209, 0.2537, 0.805], ["Ga", 0.8386, 0.3548, 0.7426], ["Ga", 0.2068, 0.7176, 0.7959], ["Ti", 0.9939, 0.1745, 0.9299], ["N", 0.0579, 0.1072, 0.8477], ["Ti", 0.1319, 0.9705, 0.9379], ["O", 0.0366, 0.7151, 0.7888], ["Ti", 0.6031, 0.2943, 0.8807], ["O", 0.0101, 0.5257, 0.6717], ["N", 0.6045, 0.2598, 0.834], ["O", 0.0056, 0.4988, 0.9611], ["O", 0.6821, 0.1782, 0.7275], ["Ga", 0.5954, 0.607, 0.7673], ["O", 0.3171, 0.1493, 0.6729], ["Ti", 0.6463, 0.4827, 0.7003], ["O", 0.232, 0.9581, 0.8488], ["Ti", 0.7233, 0.6582, 0.8613], ["O", 0.7983, 0.7604, 0.7649], ["Ti", 0.4817, 0.0065, 0.7543], ["O", 0.3033, 0.7452, 0.8845], ["O", 0.4961, 0.0128, 0.9606], ["O", 0.8118, 0.5867, 0.8386], ["O", 0.2308, 0.1726, 0.7344], ["O", 0.6452, 0.8343, 0.6739], ["Ti", 0.4384, 0.4186, 0.8347], ["O", 0.1235, 0.6457, 0.7214], ["N", 0.8419, 0.1635, 0.6742], ["O", 0.155, 0.8444, 0.9629], ["O", 0.2902, 0.4412, 0.8442], ["N", 0.9871, 0.0001, 0.9598], ["O", 0.0246, 0.3473, 0.728], ["O", 0.3309, 0.7022, 0.8261], ["Ti", 0.9826, 0.1691, 0.6987], ["O", 0.6803, 0.6648, 0.9071], ["Ti", 0.1024, 0.1292, 0.8064], ["O", 0.0163, 0.0363, 0.6752], ["Ti", 0.8549, 0.03, 0.8602], ["O", 0.8365, 0.0308, 0.7269], ["O", 0.1456, 0.3425, 0.674], ["Ti", 0.3929, 0.2745, 0.7594], ["O", 0.3432, 0.5081, 0.9068], ["O", 0.3124, 0.5616, 0.7259], ["O", 0.6616, 0.0395, 0.7808], ["O", 0.5007, 0.5032, 0.9602], ["Ga", 0.4903, 0.162, 0.9408], ["Ti", 0.3842, 0.1131, 0.8224], ["O", 0.585, 0.463, 0.7935], ["Ti", 0.987, 0.369, 0.811], ["O", 0.0684, 0.5062, 0.8435], ["Ti", 0.7572, 0.93, 0.7645], ["O", 0.5448, 0.8768, 0.726], ["O", 0.8529, 0.0449, 0.9018], ["O", 0.5135, 0.512, 0.673], ["O", 0.0787, 0.2799, 0.7887], ["N", 0.031, 0.3572, 0.9138], ["O", 0.0498, 0.8549, 0.7288], ["Ti", 0.2004, 0.4837, 0.9362], ["O", 0.1656, 0.3299, 0.9623], ["Ti", 0.1955, 0.43, 0.7575], ["Ti", 0.4939, 0.701, 0.703], ["O", 0.7717, 0.3707, 0.8994], ["O", 0.8319, 0.6805, 0.9624], ["O", 0.8599, 0.2041, 0.8359]]}, "structure_after_r2scan": {"lattice_angstrom": [[9.228, 5.328, 0.0], [-9.228, 5.328, 0.0], [0.0, 0.0, 43.16]], "sites_fractional": [["Si", 0.9999, 0.5029, 0.6334], ["Si", 0.1657, 0.8347, 0.6356], ["Si", 0.0018, 0.0039, 0.6365], ["Si", 0.165, 0.3344, 0.6353], ["Si", 0.3348, 0.6684, 0.6341], ["Si", 0.3315, 0.1647, 0.6354], ["Si", 0.5005, 0.5014, 0.6355], ["Si", 0.6641, 0.8328, 0.6354], ["Si", 0.5034, 0.002, 0.6344], ["Si", 0.6648, 0.3358, 0.6347], ["Si", 0.8324, 0.6657, 0.6363], ["Si", 0.834, 0.1676, 0.6344], ["C", 0.1676, 0.6698, 0.6202], ["C", 0.3339, 0.9995, 0.621], ["C", 0.1666, 0.1685, 0.6209], ["C", 0.3331, 0.4993, 0.6207], ["C", 0.5006, 0.8347, 0.6198], ["C", 0.497, 0.3331, 0.6209], ["C", 0.6673, 0.6678, 0.6212], ["C", 0.8331, 0.9991, 0.6212], ["C", 0.6683, 0.1704, 0.6205], ["C", 0.8326, 0.5012, 0.6202], ["C", 0.9987, 0.835, 0.6218], ["C", 0.9998, 0.3351, 0.6202], ["Si", 0.1671, 0.6678, 0.5766], ["Si", 0.3333, 0.9995, 0.5769], ["Si", 0.1667, 0.1671, 0.577], ["Si", 0.3332, 0.4993, 0.5768], ["Si", 0.5, 0.8334, 0.5764], ["Si", 0.499, 0.3331, 0.5769], ["Si", 0.6671, 0.667, 0.5771], ["Si", 0.8333, 0.9992, 0.577], ["Si", 0.6672, 0.1676, 0.5766], ["Si", 0.833, 0.5002, 0.5766], ["Si", 0.9993, 0.8336, 0.5773], ["Si", 0.9998, 0.3334, 0.5765], ["C", 0.1667, 0.5, 0.5621], ["C", 0.3333, 0.8333, 0.5621], ["C", 0.1667, 1.0, 0.5621], ["C", 0.3333, 0.3333, 0.5621], ["C", 0.5, 0.6667, 0.5621], ["C", 0.5, 0.1667, 0.5621], ["C", 0.6667, 0.5, 0.5621], ["C", 0.8333, 0.8333, 0.5621], ["C", 0.6667, 1.0, 0.5621], ["C", 0.8333, 0.3333, 0.5621], ["C", 0.0, 0.6667, 0.5621], ["C", 0.0, 0.1667, 0.5621], ["Si", 0.1667, 0.5, 0.5183], ["Si", 0.3333, 0.8333, 0.5183], ["Si", 0.1667, 1.0, 0.5183], ["Si", 0.3333, 0.3333, 0.5183], ["Si", 0.5, 0.6667, 0.5183], ["Si", 0.5, 0.1667, 0.5183], ["Si", 0.6667, 0.5, 0.5183], ["Si", 0.8333, 0.8333, 0.5183], ["Si", 0.6667, 1.0, 0.5183], ["Si", 0.8333, 0.3333, 0.5183], ["Si", 0.0, 0.6667, 0.5183], ["Si", 0.0, 0.1667, 0.5183], ["C", 0.1667, 0.6667, 0.5037], ["C", 0.3333, 0.0, 0.5037], ["C", 0.1667, 0.1667, 0.5037], ["C", 0.3333, 0.5, 0.5037], ["C", 0.5, 0.8333, 0.5037], ["C", 0.5, 0.3333, 0.5037], ["C", 0.6667, 0.6667, 0.5037], ["C", 0.8333, 0.0, 0.5037], ["C", 0.6667, 0.1667, 0.5037], ["C", 0.8333, 0.5, 0.5037], ["C", 0.0, 0.8333, 0.5037], ["C", 0.0, 0.3333, 0.5037], ["Si", 0.1667, 0.6667, 0.4599], ["Si", 0.3333, 0.0, 0.4599], ["Si", 0.1667, 0.1667, 0.4599], ["Si", 0.3333, 0.5, 0.4599], ["Si", 0.5, 0.8333, 0.4599], ["Si", 0.5, 0.3333, 0.4599], ["Si", 0.6667, 0.6667, 0.4599], ["Si", 0.8333, 0.0, 0.4599], ["Si", 0.6667, 0.1667, 0.4599], ["Si", 0.8333, 0.5, 0.4599], ["Si", 0.0, 0.8333, 0.4599], ["Si", 0.0, 0.3333, 0.4599], ["C", 1.0, 0.5, 0.4455], ["C", 0.1667, 0.8333, 0.4455], ["C", 0.0, 0.0, 0.4455], ["C", 0.1667, 0.3333, 0.4455], ["C", 0.3333, 0.6667, 0.4455], ["C", 0.3333, 0.1667, 0.4455], ["C", 0.5, 0.5, 0.4455], ["C", 0.6667, 0.8333, 0.4455], ["C", 0.5, 1.0, 0.4455], ["C", 0.6667, 0.3333, 0.4455], ["C", 0.8333, 0.6667, 0.4455], ["C", 0.8333, 0.1667, 0.4455], ["Si", 1.0, 0.5, 0.4016], ["Si", 0.1667, 0.8333, 0.4016], ["Si", 0.0, 0.0, 0.4016], ["Si", 0.1667, 0.3333, 0.4016], ["Si", 0.3333, 0.6667, 0.4016], ["Si", 0.3333, 0.1667, 0.4016], ["Si", 0.5, 0.5, 0.4016], ["Si", 0.6667, 0.8333, 0.4016], ["Si", 0.5, 1.0, 0.4016], ["Si", 0.6667, 0.3333, 0.4016], ["Si", 0.8333, 0.6667, 0.4016], ["Si", 0.8333, 0.1667, 0.4016], ["C", 0.1667, 0.6667, 0.387], ["C", 0.3333, 0.0, 0.387], ["C", 0.1667, 0.1667, 0.387], ["C", 0.3333, 0.5, 0.387], ["C", 0.5, 0.8333, 0.387], ["C", 0.5, 0.3333, 0.387], ["C", 0.6667, 0.6667, 0.387], ["C", 0.8333, 0.0, 0.387], ["C", 0.6667, 0.1667, 0.387], ["C", 0.8333, 0.5, 0.387], ["C", 0.0, 0.8333, 0.387], ["C", 0.0, 0.3333, 0.387], ["H", 0.1667, 0.6667, 0.3622], ["H", 0.3333, 0.0, 0.3622], ["H", 0.1667, 0.1667, 0.3622], ["H", 0.3333, 0.5, 0.3622], ["H", 0.5, 0.8333, 0.3622], ["H", 0.5, 0.3333, 0.3622], ["H", 0.6667, 0.6667, 0.3622], ["H", 0.8333, 0.0, 0.3622], ["H", 0.6667, 0.1667, 0.3622], ["H", 0.8333, 0.5, 0.3622], ["H", 0.0, 0.8333, 0.3622], ["H", 0.0, 0.3333, 0.3622], ["Si", 0.0019, 0.5003, 0.9994], ["Si", 0.1651, 0.8331, 0.001], ["Si", 0.9961, 0.9979, 0.9998], ["Si", 0.1672, 0.3309, 0.0012], ["Si", 0.33, 0.6636, 0.9991], ["Si", 0.3287, 0.1606, 0.001], ["Si", 0.5007, 0.4978, 0.9991], ["Si", 0.6675, 0.8317, 0.9985], ["Si", 0.4992, 0.0002, 0.9987], ["Si", 0.6711, 0.3319, 0.0002], ["Si", 0.833, 0.6667, 0.0011], ["Si", 0.8352, 0.1669, 0.9989], ["C", 0.1661, 0.6662, 0.0143], ["C", 0.3332, 0.9978, 0.0154], ["C", 0.1646, 0.1641, 0.0147], ["C", 0.3345, 0.4986, 0.0141], ["C", 0.4993, 0.8318, 0.0122], ["C", 0.5003, 0.3304, 0.0133], ["C", 0.6648, 0.6645, 0.0144], ["C", 0.8313, 0.9996, 0.014], ["C", 0.6683, 0.1649, 0.0143], ["C", 0.8347, 0.4999, 0.014], ["C", 0.9985, 0.833, 0.0153], ["C", 0.0009, 0.3331, 0.0144], ["Si", 0.1664, 0.6665, 0.0581], ["Si", 0.3335, 0.9994, 0.0585], ["Si", 0.1659, 0.1658, 0.0585], ["Si", 0.3338, 0.4999, 0.0581], ["Si", 0.4999, 0.8332, 0.0573], ["Si", 0.5002, 0.3328, 0.0579], ["Si", 0.6659, 0.6663, 0.0581], ["Si", 0.8327, 1.0, 0.0579], ["Si", 0.6671, 0.1659, 0.058], ["Si", 0.8337, 0.4999, 0.0581], ["Si", 0.9996, 0.8335, 0.0585], ["Si", 0.9999, 0.3331, 0.0582], ["C", 0.1667, 0.5, 0.0728], ["C", 0.3333, 0.8333, 0.0728], ["C", 0.1667, 1.0, 0.0728], ["C", 0.3333, 0.3333, 0.0728], ["C", 0.5, 0.6667, 0.0728], ["C", 0.5, 0.1667, 0.0728], ["C", 0.6667, 0.5, 0.0728], ["C", 0.8333, 0.8333, 0.0728], ["C", 0.6667, 1.0, 0.0728], ["C", 0.8333, 0.3333, 0.0728], ["C", 0.0, 0.6667, 0.0728], ["C", 0.0, 0.1667, 0.0728], ["Si", 0.1667, 0.5, 0.1167], ["Si", 0.3333, 0.8333, 0.1167], ["Si", 0.1667, 1.0, 0.1167], ["Si", 0.3333, 0.3333, 0.1167], ["Si", 0.5, 0.6667, 0.1167], ["Si", 0.5, 0.1667, 0.1167], ["Si", 0.6667, 0.5, 0.1167], ["Si", 0.8333, 0.8333, 0.1167], ["Si", 0.6667, 1.0, 0.1167], ["Si", 0.8333, 0.3333, 0.1167], ["Si", 0.0, 0.6667, 0.1167], ["Si", 0.0, 0.1667, 0.1167], ["C", 0.1667, 0.6667, 0.1313], ["C", 0.3333, 0.0, 0.1313], ["C", 0.1667, 0.1667, 0.1313], ["C", 0.3333, 0.5, 0.1313], ["C", 0.5, 0.8333, 0.1313], ["C", 0.5, 0.3333, 0.1313], ["C", 0.6667, 0.6667, 0.1313], ["C", 0.8333, 0.0, 0.1313], ["C", 0.6667, 0.1667, 0.1313], ["C", 0.8333, 0.5, 0.1313], ["C", 0.0, 0.8333, 0.1313], ["C", 0.0, 0.3333, 0.1313], ["Si", 0.1667, 0.6667, 0.175], ["Si", 0.3333, 0.0, 0.175], ["Si", 0.1667, 0.1667, 0.175], ["Si", 0.3333, 0.5, 0.175], ["Si", 0.5, 0.8333, 0.175], ["Si", 0.5, 0.3333, 0.175], ["Si", 0.6667, 0.6667, 0.175], ["Si", 0.8333, 0.0, 0.175], ["Si", 0.6667, 0.1667, 0.175], ["Si", 0.8333, 0.5, 0.175], ["Si", 0.0, 0.8333, 0.175], ["Si", 0.0, 0.3333, 0.175], ["C", 1.0, 0.5, 0.1895], ["C", 0.1667, 0.8333, 0.1895], ["C", 0.0, 0.0, 0.1895], ["C", 0.1667, 0.3333, 0.1895], ["C", 0.3333, 0.6667, 0.1895], ["C", 0.3333, 0.1667, 0.1895], ["C", 0.5, 0.5, 0.1895], ["C", 0.6667, 0.8333, 0.1895], ["C", 0.5, 1.0, 0.1895], ["C", 0.6667, 0.3333, 0.1895], ["C", 0.8333, 0.6667, 0.1895], ["C", 0.8333, 0.1667, 0.1895], ["Si", 1.0, 0.5, 0.2334], ["Si", 0.1667, 0.8333, 0.2334], ["Si", 0.0, 0.0, 0.2334], ["Si", 0.1667, 0.3333, 0.2334], ["Si", 0.3333, 0.6667, 0.2334], ["Si", 0.3333, 0.1667, 0.2334], ["Si", 0.5, 0.5, 0.2334], ["Si", 0.6667, 0.8333, 0.2334], ["Si", 0.5, 1.0, 0.2334], ["Si", 0.6667, 0.3333, 0.2334], ["Si", 0.8333, 0.6667, 0.2334], ["Si", 0.8333, 0.1667, 0.2334], ["C", 0.1667, 0.6667, 0.248], ["C", 0.3333, 0.0, 0.248], ["C", 0.1667, 0.1667, 0.248], ["C", 0.3333, 0.5, 0.248], ["C", 0.5, 0.8333, 0.248], ["C", 0.5, 0.3333, 0.248], ["C", 0.6667, 0.6667, 0.248], ["C", 0.8333, 0.0, 0.248], ["C", 0.6667, 0.1667, 0.248], ["C", 0.8333, 0.5, 0.248], ["C", 0.0, 0.8333, 0.248], ["C", 0.0, 0.3333, 0.248], ["H", 0.1667, 0.6667, 0.2728], ["H", 0.3333, 0.0, 0.2728], ["H", 0.1667, 0.1667, 0.2728], ["H", 0.3333, 0.5, 0.2728], ["H", 0.5, 0.8333, 0.2728], ["H", 0.5, 0.3333, 0.2728], ["H", 0.6667, 0.6667, 0.2728], ["H", 0.8333, 0.0, 0.2728], ["H", 0.6667, 0.1667, 0.2728], ["H", 0.8333, 0.5, 0.2728], ["H", 0.0, 0.8333, 0.2728], ["H", 0.0, 0.3333, 0.2728], ["Ti", 0.9965, 0.7993, 0.7689], ["O", 0.8316, 0.6498, 0.6746], ["O", 0.4924, 0.2917, 0.9155], ["O", 0.1516, 0.8349, 0.674], ["O", 0.1197, 0.9647, 0.7878], ["Ti", 0.6662, 0.0254, 0.6989], ["Ti", 0.8198, 0.8023, 0.9376], ["N", 0.8422, 0.3521, 0.7862], ["O", 0.37, 0.2123, 0.8577], ["O", 0.1517, 0.1443, 0.911], ["O", 0.6791, 0.3225, 0.9618], ["O", 0.9815, 0.8448, 0.9123], ["Ti", 0.2362, 0.5549, 0.8608], ["O", 0.5651, 0.6195, 0.837], ["O", 0.4586, 0.9695, 0.8296], ["O", 0.3627, 0.0033, 0.7222], ["Ti", 0.9999, 0.6658, 0.7017], ["O", 0.6609, 0.9326, 0.8417], ["O", 0.2664, 0.9795, 0.9041], ["O", 0.6076, 0.6185, 0.725], ["O", 0.1546, 0.5113, 0.7815], ["O", 0.3479, 0.8335, 0.7712], ["O", 0.6561, 0.3507, 0.6724], ["O", 0.3091, 0.6408, 0.9617], ["O", 0.5632, 0.4402, 0.8698], ["Ti", 0.1747, 0.5207, 0.6957], ["O", 0.8326, 0.5018, 0.7231], ["O", 0.8295, 0.8329, 0.8569], ["O", 0.8517, 0.1811, 0.9601], ["O", 0.5296, 0.0111, 0.6718], ["O", 0.575, 0.7472, 0.7813], ["Ti", 0.3517, 0.9146, 0.8758], ["Ti", 0.1938, 0.0784, 0.8748], ["Ti", 0.221, 0.0139, 0.7043], ["O", 0.8861, 0.9979, 0.7936], ["Ti", 0.665, 0.0955, 0.8202], ["O", 0.5361, 0.3448, 0.7303], ["Ti", 0.5069, 0.48, 0.9186], ["O", 0.3751, 0.425, 0.7673], ["O", 0.5264, 0.0749, 0.8872], ["Ga", 0.7361, 0.4199, 0.8104], ["N", 0.338, 0.6565, 0.6737], ["Ga", 0.5326, 0.7632, 0.8219], ["O", 0.4534, 0.1254, 0.7777], ["O", 0.3198, 0.1449, 0.9629], ["Ga", 0.8643, 0.3469, 0.9364], ["O", 0.6857, 0.8285, 0.9609], ["O", 0.3132, 0.2245, 0.8045], ["Ga", 0.8381, 0.3392, 0.7414], ["Ga", 0.2139, 0.6951, 0.7954], ["Ti", 0.9989, 0.1679, 0.9292], ["N", 0.0624, 0.0925, 0.8473], ["Ti", 0.1318, 0.9632, 0.9377], ["O", 0.039, 0.6816, 0.7896], ["Ti", 0.6, 0.2715, 0.8806], ["O", 0.0129, 0.5187, 0.6715], ["N", 0.6082, 0.242, 0.8331], ["O", 0.0052, 0.4945, 0.9612], ["O", 0.6803, 0.162, 0.7273], ["Ga", 0.5992, 0.5923, 0.768], ["O", 0.3179, 0.1435, 0.6731], ["Ti", 0.65, 0.4752, 0.7007], ["O", 0.2366, 0.9508, 0.8473], ["Ti", 0.7249, 0.6396, 0.8616], ["O", 0.8046, 0.7491, 0.7679], ["Ti", 0.4784, 0.9858, 0.7528], ["O", 0.2899, 0.7205, 0.8842], ["O", 0.4982, 0.0156, 0.961], ["O", 0.814, 0.5664, 0.8396], ["O", 0.2275, 0.16, 0.7343], ["O", 0.648, 0.83, 0.6738], ["Ti", 0.439, 0.4024, 0.8344], ["O", 0.1245, 0.6303, 0.7214], ["N", 0.8409, 0.1544, 0.6745], ["O", 0.1568, 0.8422, 0.9634], ["O", 0.2919, 0.4237, 0.8453], ["N", 0.9889, 0.9956, 0.9596], ["O", 0.023, 0.3335, 0.7276], ["O", 0.3325, 0.6823, 0.8265], ["Ti", 0.9804, 0.1573, 0.6987], ["O", 0.6801, 0.6485, 0.9075], ["Ti", 0.0911, 0.1047, 0.8052], ["O", 0.0175, 0.0274, 0.6751], ["Ti", 0.8582, 0.0137, 0.8594], ["O", 0.8422, 0.0217, 0.7275], ["O", 0.1456, 0.335, 0.6739], ["Ti", 0.3914, 0.2548, 0.7585], ["O", 0.3479, 0.4972, 0.9078], ["O", 0.316, 0.5412, 0.7248], ["O", 0.6521, 0.0209, 0.7804], ["O", 0.5023, 0.493, 0.9604], ["Ga", 0.4946, 0.1725, 0.9459], ["Ti", 0.4002, 0.1067, 0.8221], ["O", 0.588, 0.4462, 0.7938], ["Ti", 0.9871, 0.3486, 0.8096], ["O", 0.0657, 0.4844, 0.8421], ["Ti", 0.7549, 0.9174, 0.7651], ["O", 0.5449, 0.8616, 0.7256], ["O", 0.8593, 0.0376, 0.9009], ["O", 0.5152, 0.5151, 0.6738], ["O", 0.0796, 0.2606, 0.7873], ["N", 0.0361, 0.3512, 0.9138], ["O", 0.0484, 0.835, 0.7266], ["Ti", 0.2043, 0.481, 0.9363], ["O", 0.1677, 0.3265, 0.9623], ["Ti", 0.1999, 0.4086, 0.7565], ["Ti", 0.4974, 0.6839, 0.7015], ["O", 0.765, 0.3443, 0.9007], ["O", 0.8323, 0.6761, 0.963], ["O", 0.8605, 0.1874, 0.8353]]}, "definitions": "The barrier for holes is the channel's valence edge less the insulator's, and that for electrons is the insulator's conduction edge less the channel's. By our own rule, the glass's valence edge passes over one filled level for every 20 anions, which in oxides usually puts it 0.2 to 0.7 eV under the highest, and with nitrogen can put it further. Its conduction edge passes over up to as many empty levels that are spread over fewer than ten atoms.", "run_times": ["r²SCAN and HSE06 on the channel's crystal (8 atoms): 8 s on 16 vCPUs (Intel Xeon).", "melt, quench and vibrations of the glass with PET-MAD, 6 runs (112 atoms): 2,235 to 2,760 s each on 4 vCPUs (AMD EPYC).", "r²SCAN relaxation of the glass in the DFT code, 6 runs (112 atoms): 263 to 817 s each on 16 vCPUs (Intel Xeon).", "levels of the glass in the DFT code, once with HSE06 and twice with dielectric-dependent PBE0, 6 runs (112 atoms): 540 to 1,491 s each on 16 vCPUs (Intel Xeon).", "melt and quench of the insulator on the channel with PET-MAD, 10 runs (278 atoms): 1,010 to 2,592 s each on 16 vCPUs (AMD EPYC).", "r²SCAN relaxation of the stack in the DFT code, 10 runs (374 atoms): 169 to 728 s each on 16 vCPUs (Intel Xeon)."]}